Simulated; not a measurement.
{"formula": "CaBr4", "space_group": "P-1", "property": "relaxed structure and formation energy", "method": {"name": "r²SCAN+rVV10", "program": "dft"}, "notes": ["A learned potential took the relaxation's first steps, and DFT finished it. No distortion of lower symmetry was looked for, except any that an order of spins or orbitals brings, so the crystal may be unstable against one.", "The hull is built from a list of measured and predicted phases of these elements, in the same method. Most of those were relaxed by a learned potential and then loosely by DFT, which in a few left the potential's cell as it was.", "A label such as Br1 counts that element's sites, in the structure's order.", "The formation energy is relative to fcc Ca and solid Br₂.", "Our list of phases has no other structure of this formula, so none was compared.", "The gap of a halide in r²SCAN+rVV10 is typically 25 to 35% too narrow, by our tests."], "structure": {"cell": {"a": 5.564, "b": 7.809, "c": 7.986, "alpha": 69.92, "beta": 86.03, "gamma": 69.92}, "sites": [["Ca", "2i", 0.1508, 0.1742, 0.1101], ["Br", "2i", 0.0973, 0.658, 0.6086], ["Br", "2i", 0.2194, 0.5088, 0.1624], ["Br", "2i", 0.2805, 0.9713, 0.854], ["Br", "2i", 0.3837, 0.8122, 0.4222]], "relaxed_in": "r²SCAN+rVV10", "before_relaxation": {"source": "a calculated one from the Alexandria database", "space_group": "P-1", "cell": {"a": 5.724, "b": 8.052, "c": 8.485, "alpha": 67.99, "beta": 84, "gamma": 69.32}, "sites": [["Ca", "2i", 0.1421, 0.1702, 0.1092], ["Br", "2i", 0.1059, 0.6684, 0.6124], ["Br", "2i", 0.1975, 0.5001, 0.1624], ["Br", "2i", 0.2906, 0.9618, 0.8731], ["Br", "2i", 0.3837, 0.8222, 0.4156]]}}, "values": {"formation_energy_eV_per_atom": -1.363, "energy_above_hull_meV_per_atom": 16, "cohesive_energy_eV_per_atom": 2.99, "band_gap_eV": 2.11, "gap_is_direct": false, "least_direct_gap_eV": 2.12, "density_g_per_cm3": 3.91, "volume_Å3_per_atom": 30.56, "magnetic_order": "none", "dimensions_of_bonding": 3, "is_polar": false, "nearest_neighbours_Å": {"Br–Br": 2.44, "Ca–Br": 2.91}, "neighbours": {"Ca": "7 Br at 2.91 to 3.00 Å", "Br1": "2 Br at 2.44 and 2.76 Å and 1 Ca at 3.00 Å", "Br2": "1 Br at 2.76 Å and 2 Ca at 2.92 and 2.93 Å", "Br3": "3 Ca (1 at 2.91, 1 at 2.95 and 1 at 2.97 Å)", "Br4": "1 Br at 2.44 Å and 1 Ca at 3.00 Å"}, "lowest_mixture_of_other_formulas": [{"formula": "CaBr2", "space_group": "R-3m", "share_of_atoms": 0.6, "formation_energy_eV_per_atom": -2.298, "structure_is_from": "Alexandria"}, {"formula": "Br2", "share_of_atoms": 0.4}], "energy_above_that_mixture_meV_per_atom": 16}, "notes_on_the_results": {"notes": ["Through its 7 Br, Ca shares edges with 3 Ca, and corners with 2 Ca.", "The CaBr₂ in the mixture lies 7 meV per atom below a measured form, which is in space group Pnnm (COD 4031227).", "The relaxed crystal is itself among the listed phases, one from Alexandria.", "No moments survive from a start with parallel spins.", "The band gap is indirect, from the zone-boundary point k = (0.5, 0.5, 0.5) to a point near k = (0.33, 0.31, 0.11). The least direct gap lies at the zone-boundary point k = (0.5, 0.5, 0.5). Here k is in the reciprocal axes of the conventional cell."], "on_the_method": {"known_error": "On compounds with a large volume per atom in our tests, it missed measured formation enthalpies by 0.06 eV per atom and volumes by 1.7% on average. Its competing phases and elements may have used any of our builds. Put on one zero, their energies agreed within 0.13 meV per atom in nine of ten, but about one magnetic run in fifty ended in another state."}}, "run_times": {"relaxation_and_ground_state": ["The learned potential PET-MAD, first guess at the structure, which DFT may not use (10 atoms): 15 s on 4 vCPUs (Intel Xeon).", "r²SCAN+rVV10 single point, 2 runs (10 atoms): 6 s (36 k-points, spin-polarised) and 11 s (140 k-points) on 16 vCPUs (Intel Xeon).", "r²SCAN+rVV10 relaxation (10 atoms, 36 k-points, 8 steps): 17 s on 16 vCPUs (Intel Xeon).", "r²SCAN+rVV10 single point with band energies (10 atoms, 36 k-points, bands at 156 k-points): 9 s on 16 vCPUs (Intel Xeon).", "r²SCAN+rVV10 single point with band energies, 3 runs (10 atoms, 36 k-points): from 12 s (bands at 15 k-points) to 14 s (bands at 24 k-points) on 4 vCPUs (Intel Xeon), summing to 38 s.", "Together these used 15 vCPU-minutes."]}}